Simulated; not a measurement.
{"formula": "Ag2Cd3P10", "space_group": "R3m", "property": "doping limits", "method": {"name": "r²SCAN supercells of the charged native defects, at one k-point, corrected for their size, and set against HSE06's band edges", "program": "VASP 6.6.1, with our DFT code for the band edges and the permittivity, and pydefect 0.10.1 for the correction", "known_error": "Where two crystals' limits differed by 0.75 eV or more, the one with the lower value had reached the higher measured carrier density in 26 of 26 p-type pairs, mostly against three oxides, and 36 of 47 n-type ones, and in wide gaps the limits can be too hopeful by 0.7 eV or more."}, "notes": ["A limit is the Fermi level at which the first of these native defects costs nothing, and says nothing of whether a dopant dissolves or is shallow.", "The remaining notes are on the crystal's structure and ground state.", "The gap in r²SCAN is typically 20 to 30% too narrow, by our tests."], "values": {"host_band_gap_eV": 1.53, "p_type_limit_above_valence_band_eV": 0.5, "n_type_limit_below_conduction_band_eV": 0.44, "growth_for_these_limits": "the best for each doping"}, "structure": {"cell": {"a": 7.642, "c": 18.471}, "sites": [["Ag", "3a", 0, 0, 0], ["Ag", "3a", 0, 0, 0.4004], ["Cd", "9b", 0.1288, 0.8712, 0.8713], ["P", "3a", 0, 0, 0.5343], ["P", "9b", 0.1598, 0.8402, 0.7293], ["P", "9b", 0.1773, 0.8227, 0.2408], ["P", "9b", 0.1782, 0.8218, 0.3592]], "relaxed_in": "r²SCAN", "starting_structure": "a guess, made by putting other elements into another crystal's structure, and relaxing or resizing it with learned potentials"}, "ground_state": {"method": "r²SCAN", "program": "our DFT code", "energy_above_hull_meV_per_atom": 0, "magnetic_order": "none"}, "notes_on_the_results": {"notes": ["The limits are from vacancies of Ag, Cd and P; the vacancy of a whole P₁₀ group; interstitial Ag, Cd and P; the antisites Ag on Cd, Ag on P, Cd on Ag, Cd on P, P on Ag and P on Cd. Of the sites of P, only three were calculated. Net charges are in brackets, with any spin. The elements' usual charges are no guide here, so each is taken with its electrons paired at growing charges of both signs, up to one that is too great for it, and beyond 4 only as far as its ions' full charges lead. Unpaired electrons are tried where one of those states has a level for them. A listed state needn't be the defect's stable one anywhere in the gap, and at a high charge may include carriers that the host traps beside it. A defect that rebuilds its bonds in a way that wasn't calculated may cost less, which would make a limit too hopeful. No group was calculated as an interstitial. The supercell has 60 atoms, and its images lie 10.8 Å apart. There, at one mean-value k-point, away from Γ, VASP relaxed 200 defect structures with PBEsol, and then, with r²SCAN, each defect's best at each charge that it held. A relaxation stops, often at its first step in the second functional, once it is predicted to gain under 4 meV more in the first or 8 meV in the second, and that gain is counted. One that runs out of steps may have up to 50 meV left. The size correction (after Kumagai and Oba) uses a static permittivity of 12.7 to 12.9 by axis.", "Aligned by the mean electrostatic potential, HSE06's valence-band top lies 0.24 eV below r²SCAN's, and its conduction-band bottom 0.08 eV above r²SCAN's, whose gap is 1.20 eV with the supercell's settings. The chemical potentials are bounded by the crystal's competing phases, calculated in our DFT code with r²SCAN at 0 K. Any lower form of its own formula is ignored.", "p-type limit: 0.50 eV, counted from the valence-band top into the gap. With the Fermi level there, Cd on Ag (+) costs nothing. This is in the growth that favours p-type doping most, with chemical potentials, counted from the elements at 0 K, of 0.00 eV for Ag, −0.53 eV for Cd and −0.08 eV for P, in equilibrium with elemental Ag and solid Ag₃P₁₁ from the Materials Project.", "In that growth, with the Fermi level at the valence-band top, the formation energies, in the order in which the donors would pin it, are −0.50 eV for Cd on Ag (+), 0.05 eV for interstitial Cd (2+), 0.21 eV for interstitial Ag (+), 0.24 eV for Ag on Cd (+), 1.06 eV for P on Cd (3+), 1.13 eV for interstitial P (3+), 1.05 eV for P on Cd (2+, spin 1/2), 1.11 eV for Ag on P (2+), 1.12 eV for P on Ag (2+), 1.95 eV for the P vacancy (3+), 1.32 eV for the P vacancy (2+, spin 1/2), 1.56 eV for interstitial P (2+, spin 1/2), 2.48 eV for Cd on P (3+), 0.86 eV for the P vacancy (+), 0.91 eV for P on Cd (+), 2.09 eV for Cd on P (2+, spin 1/2), 1.30 eV for the Ag vacancy (+), 5.23 eV for the P₁₀ vacancy (4+), 1.51 eV for interstitial P (+), 1.66 eV for P on Ag (+, spin 1/2), 1.86 eV for Ag on P (+, spin 1/2), 5.73 eV for the P₁₀ vacancy (3+, spin 1/2), 1.91 eV for Cd on P (+) and 6.38 eV for the P₁₀ vacancy (2+). Where a defect costs more at a greater charge, by these energies it never takes that charge with the Fermi level in the gap. Cd on Ag (+) has 3 P at 2.62 Å and 3 Cd at 3.03 Å, where Ag had 3 P at 2.57 Å and 3 Cd at 2.92 Å.", "n-type limit: 0.44 eV, counted from the conduction-band bottom into the gap. With the Fermi level there, Ag on Cd (−) costs nothing. This is in the growth that favours n-type doping most, with chemical potentials, counted from the elements at 0 K, of 0.00 eV for Ag, −0.35 eV for Cd and −0.13 eV for P, in equilibrium with elemental Ag and solid CdP₂ from the Materials Project.", "In that growth, with the Fermi level at the conduction-band bottom, the formation energies, in the order in which the acceptors would pin it, are −0.44 eV for Ag on Cd (−), 0.42 eV for the Cd vacancy (2−), 0.30 eV for the Ag vacancy (−), 1.44 eV for Ag on P (2−), 2.16 eV for the P vacancy (3−), 2.63 eV for P on Cd (3−), 1.86 eV for the P vacancy (2−, spin 1/2), 2.94 eV for Cd on P (3−), 4.17 eV for P on Ag (4−), 2.10 eV for P on Cd (2−, spin 1/2), 1.10 eV for the Cd vacancy (−, spin 1/2), 2.32 eV for P on Ag (2−), 2.36 eV for Cd on P (2−, spin 1/2), 1.24 eV for Cd on P (−), 1.31 eV for the P vacancy (−), 4.19 eV for interstitial P (3−), 1.47 eV for P on Cd (−), 1.51 eV for Ag on P (−, spin 1/2), 3.61 eV for interstitial P (2−, spin 1/2), 3.67 eV for interstitial Cd (2−), 1.89 eV for interstitial P (−), 2.17 eV for interstitial Ag (−), 2.40 eV for P on Ag (−, spin 1/2) and 2.92 eV for interstitial Cd (−, spin 1/2). Where a defect costs more at a greater charge, by these energies it never takes that charge with the Fermi level in the gap. Ag on Cd (−) has 3 P at 2.54 Å, 2 Cd at 2.89 Å and 1 Ag at 2.97 Å, where Cd had 3 P at 2.64 Å, 1 Ag at 2.92 Å and 2 Cd at 2.95 Å.", "The Ag vacancy (3+), the Ag vacancy (2+), the Cd vacancy (2+), the Cd vacancy (+), the P₁₀ vacancy (6+), the P₁₀ vacancy (5+), interstitial Ag (3+), interstitial Ag (2+), interstitial Cd (4+), interstitial Cd (3+), Ag on Cd (3+), Ag on Cd (2+), Ag on P (4+), Ag on P (3+), Cd on Ag (3+), Cd on Ag (2+), Cd on P (5+), Cd on P (4+), P on Ag (4+) and P on Ag (3+) are left out, since each doesn't hold that charge here, and takes electrons from the valence band or from distant atoms. Interstitial Cd (+), the Ag vacancy (3−), the Ag vacancy (2−), the Cd vacancy (4−), the Cd vacancy (3−), the P₁₀ vacancy (2−), the P₁₀ vacancy (−), interstitial Ag (3−), interstitial Ag (2−), interstitial Cd (4−), interstitial Cd (3−), Ag on Cd (3−), Ag on Cd (2−), Ag on P (4−), Ag on P (3−), Cd on Ag (−), P on Ag (3−), P on Cd (5−) and P on Cd (4−) are left out, since each doesn't hold that charge here, and gives electrons to the conduction band or to distant atoms. Whether a defect holds a charge was tested only in PBEsol or r²SCAN, so a state that is left out might be held with the Fermi level between r²SCAN's band edge and HSE06's. A hole or an electron in a wide orbital that is made of a band's own states is taken to move with that band's edge from r²SCAN to HSE06. The formation energies above include that change, which is 0.48 eV for the P vacancy (3+), 0.24 eV for the P vacancy (2+, spin 1/2), 0.48 eV for Cd on P (3+), 0.24 eV for Cd on P (2+, spin 1/2), 0.24 eV for P on Cd (2+, spin 1/2), 0.16 eV for interstitial Ag (−), 0.32 eV for interstitial Cd (2−), 0.08 eV for interstitial Cd (−, spin 1/2), 0.16 eV for interstitial P (3−), 0.08 eV for interstitial P (2−, spin 1/2), 0.16 eV for Cd on P (3−), 0.08 eV for Cd on P (2−, spin 1/2), 0.16 eV for P on Ag (4−), 0.16 eV for P on Cd (3−) and 0.08 eV for P on Cd (2−, spin 1/2)."]}, "run_times": {"this_property": ["Our DFT code, r²SCAN single point (15 atoms, 3×3×3 k-mesh): 4 s on 4 vCPUs (AMD EPYC).", "Our DFT code, HSE06 single point with band energies (15 atoms, 4×4×4 k-mesh, bands at 1 k-point): 99 s on 16 vCPUs (Intel Xeon).", "Our DFT code, r²SCAN single point with band energies (15 atoms, 4×4×4 k-mesh, bands at 4 k-points): 8 s on 4 vCPUs (AMD EPYC).", "Our DFT code, r²SCAN DFPT Γ-point phonons, permittivity and Born charges with their ground state (15 atoms, 4×4×4 k-mesh, further k-points of its own for the field's response): 64 s on 16 vCPUs (Intel Xeon).", "pydefect, finite-size charge corrections, 250 runs: 2 to 3 s each on 4 vCPUs, summing to 9.1 min.", "Its runs, timed or not, include those on the perfect crystal, and any on an element, but not those behind its hull of competing phases."]}}